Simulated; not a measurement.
{"formula": "Ba3FeTa2O9", "space_group": "C2/m", "property": "refractive index and optical absorption", "method": {"name": "r²SCAN+U by independent particles, moved to HSE06's gap, without excitons, local fields, phonons or spin–orbit coupling", "program": "dft", "known_error": "We have no test on magnets, and in our tests on 54 other crystals with direct gaps over 1.2 eV, it missed the refractive index measured below the gap by 3% on average."}, "notes": ["Those differ slightly, which adds to the error of any difference between the runs, and can by itself fail a check.", "In a magnet one shift for all transitions is crude, and those within an ion's own shell, which colour many such crystals, are missing.", "Spin–orbit coupling, which is left out, narrows the band gap by an estimated 0.05 eV, and may move the onsets by as much.", "The onsets share the error of HSE06's gap. In our tests on 44 magnetic insulators of 3d metals, HSE06 missed the measured gap, mostly an edge of absorption, by 0.7 eV on average, and was usually too wide.", "The remaining notes are on the crystal's structure and ground state.", "In our tests on oxides, the gap in r²SCAN with a U missed measured ones by 0.5 eV on average, and was about as often too wide as too narrow.", "r²SCAN+U can choose the wrong magnetic order, or give one to a crystal that really has none.", "With a U, an order of the d orbitals can distort a crystal far more than it really does."], "caution": "The crystal's structure or ground state is in some doubt; see the notes after the results.", "values": {"refractive_index_at_long_wavelengths": 2.13, "electronic_permittivity": 4.55, "refractive_index_at_589_nm": 2.2, "refractive_index_at_589_nm_by_polarisation": {"at 27° from c": 2.18, "at 17° from b": 2.21, "at 31° from a": 2.22}, "birefringence_at_long_wavelengths": 0.025, "birefringence_at_589_nm": 0.034, "abbe_number": null, "onset_of_direct_absorption_at_1_per_μm_eV": 2.86, "onset_above_band_gap_eV": 0.47, "onset_of_direct_absorption_at_10_per_μm_eV": 5.04, "direct_absorption_at_589_nm_per_μm": 0, "efficiency_of_an_ideal_solar_cell_0.5_μm_thick_by_direct_absorption_percent": 5.2}, "structure": {"cell": {"a": 10.09, "b": 5.759, "c": 7.159, "beta": 90.31}, "sites": [["Ba", "2a", 0, 0, 0], ["Ba", "4i", 0.3346, 0, 0.6615], ["Fe", "2c", 0, 0, 0.5], ["Ta", "4i", 0.3334, 0, 0.174], ["O", "2b", 0, 0.5, 0], ["O", "4e", 0.25, 0.25, 0], ["O", "4i", 0.1751, 0, 0.3213], ["O", "8j", 0.0858, 0.2572, 0.6786]], "relaxed_in": "r²SCAN+U (U = 2.5 eV on Fe)", "starting_structure": "a calculated one, made by putting other elements into a structure from the Materials Project or the Crystallography Open Database and relaxing it with the learned potential PET-OMat"}, "ground_state": {"method": "r²SCAN+U", "program": "dft", "energy_above_hull_meV_per_atom": 0, "magnetic_order": "antiferromagnetic"}, "notes_on_the_results": {"notes": ["Every transition is moved up by 0.46 eV, which makes the least direct gap 2.63 eV, as in HSE06. The band gap in HSE06 is 2.39 eV, and without phonons nothing is absorbed between the two.", "The transition across r²SCAN+U's least direct gap is forbidden or nearly so: its Kane energy 2|p|²/m is under 0.01 eV. No transition at that point up to 3.0 eV higher has a mean Kane energy of 1 eV.", "Some polarisation reaches 1 per μm at 2.82 eV, and at 3.07 eV all of them do, a spread of 0.25 eV. The first polarisation lies at 40° from b and the last at 44° from c, 67° apart.", "Up to 10 eV, the mean ε₂, smoothed, has peaks of 0.69 at 3.3 eV, 5.6 at 6.8 eV and 5.3 at 9.0 eV.", "The mean index rises by 0.0644 from 656 to 486 nm, for an Abbe number of 18.7, which doesn't count, since the crystal absorbs at or near those wavelengths.", "Sunlight (AM1.5G) offers 7.6 mA/cm² above the band gap of 2.39 eV, of which a film 500 nm thick on a mirror, with no reflection at its front, absorbs 2.7 by direct transitions. With only the radiative loss of a perfect absorber with that gap, a film's efficiency would be 5.2%.", "The remaining notes are on the crystal's structure and ground state.", "The crystal's structure is within 0.1 Å of space group P-3m1.", "The crystal's relaxation began in space group P-3m1 with 15 atoms in the primitive cell, and didn't keep that symmetry.", "The lowest calculated mixture of competing phases rests on the fitted energy of Fe, with which that metal's compounds are usually off by 0.1 eV for each of its atoms, and seldom by over 0.3. Alloys and other metal-rich compounds of Fe are left out in r²SCAN+U, and one of them might lower the mixture."]}, "run_times": {"this_property": ["HSE06 single point with band energies (30 atoms, 18 k-points, bands at 7 k-points, spin-polarised): 2.1 min on 16 vCPUs (AMD EPYC).", "PBEsol+U single point, 2 runs (30 atoms, 8 k-points, spin-polarised): 15 to 21 s each on 4 vCPUs (AMD EPYC).", "PBEsol+U search for the lowest filling of the orbitals (30 atoms, 8 k-points, spin-polarised, light settings): 45 s on 4 vCPUs (AMD EPYC).", "HSE06 single point with band energies (30 atoms, 18 k-points, bands at 7 k-points, spin-polarised): 12 min on 16 vCPUs (AMD EPYC).", "r²SCAN+U single point with independent-particle optics, 2 runs (30 atoms, 120 k-points, spin-polarised): 2.7 min (1 k-point for the optics, 103 empty bands) and 94 min (150 empty bands) on 16 vCPUs (AMD EPYC).", "Together these used 29 vCPU-hours."]}}